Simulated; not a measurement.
{"formula": "Sr5Zn5Ga2", "space_group": "C2/m", "property": "Bader charges", "method": {"name": "r²SCAN, with Bader's analysis of the density", "program": "our DFT code", "known_error": "In our tests on over 100 crystals, our DFT code's and VASP's mean charges of an element differed by 0.01 e in the median, and by about 0.3 e at most, in perchlorates, where our DFT code's match a calculation with all the electrons."}, "notes": ["Sites are numbered by element in the order of the structure's list, and are given only where an element's atoms differ by 0.05 e or more.", "A Bader charge is not an oxidation state: in a salt it's usually smaller, and in an alloy it also counts how the atoms share the space.", "Our own script averages the atoms' charges, and gives any maximum of the density on a bond between two like atoms of a non-metal or metalloid to those atoms.", "Electrons between the atoms, as in an electride, count as an atom's unless the density has a maximum there."], "values": {"mean_charges_e": {"Sr": 1.3, "Zn": -0.91, "Ga": -0.98}, "charges_of_unlike_sites_e": {"Sr1": 1.34, "Sr2": 1.29, "Sr3": 1.29, "Zn1": -0.98, "Zn2": -0.66, "Zn3": -1.12}, "mean_basin_volumes_Å3": {"Sr": 22.2, "Zn": 34.1, "Ga": 29.5}}, "structure": {"cell": {"a": 16.502, "b": 4.456, "c": 12.479, "beta": 132.06}, "sites": [["Sr", "2a", 0, 0, 0], ["Sr", "4i", 0.1067, 0, 0.4175], ["Sr", "4i", 0.1967, 0, 0.8179], ["Zn", "2d", 0, 0.5, 0.5], ["Zn", "4i", 0.2521, 0, 0.326], ["Zn", "4i", 0.4515, 0, 0.1552], ["Ga", "4i", 0.3461, 0, 0.737]], "relaxed_in": "r²SCAN", "starting_structure": "a calculated one from the Alexandria database"}, "ground_state": {"method": "r²SCAN", "program": "our DFT code", "energy_above_hull_meV_per_atom": 78, "magnetic_order": "none"}, "run_times": {"this_property": ["Our DFT code, r²SCAN single point with Bader charges (12 atoms, 300 k-points): 20 s on 16 vCPUs (AMD EPYC)."]}}